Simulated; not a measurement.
{"formula": "Sc4FeIr3", "space_group": "I4/mmm", "property": "relaxed structure and formation energy", "method": {"name": "r²SCAN", "program": "our DFT code", "known_error": "On magnetic metals in our tests, it missed measured formation enthalpies by 0.08 eV per atom and volumes by 2% on average. Its competing phases and elements may have used any of our builds. Put on one zero, their energies agreed within 0.13 meV per atom in nine of ten, but about one magnetic run in fifty ended in another state."}, "notes": ["A learned potential took the relaxation's first steps, and DFT finished it. No distortion of lower symmetry was looked for, except any that an order of spins or orbitals brings, so the crystal may be unstable against one.", "The values with spin–orbit coupling rest on a further run, with no atom moved and the spins started along c. All the others leave it out. In our tests on six compounds, our DFT code and VASP differed by 0.01 eV per atom on average in the coupling's effect on the formation energy.", "The hull is built from a list of measured and predicted phases of these elements, in the same method. Most of those were relaxed by a learned potential and then loosely by DFT, which in a few left the potential's cell as it was.", "In our tests the cohesive energies of 22 transition metals missed by 0.4 eV per atom on average, and a compound carries its elements' errors in proportion.", "The states at the Fermi level are averaged over about 0.1 eV.", "A label such as Ir1 counts that element's sites, in the structure's order.", "The formation energy is relative to hcp Sc (ferromagnetic in r²SCAN, unlike the real metal; the moments lower that metal by about 40 meV per Sc atom), ferromagnetic bcc Fe and fcc Ir.", "Our list of phases has no other structure of this formula, so none was compared.", "r²SCAN puts the magnetic metals Cr, Fe and Co too low in energy beside many of their compounds, so one that has been made can seem unstable, most of all where that element is among its competing phases. In our tests, the formation energies of CoSb, Co₂P, Zr₂Co, HfCo₂, FeGe, FeSi and Cr₃Si lay about 0.1 to 0.2 eV per atom above measured ones, but those of Pt's alloys with Cr or Fe (CrPt₃, FePt, FePt₃ and Fe₃Pt) lay about as far below.", "r²SCAN can give a metal moments that are too large, or that the real one lacks, and can choose the wrong order."], "structure": {"cell": {"a": 4.484, "c": 13.204}, "sites": [["Sc", "8g", 0, 0.5, 0.1259], ["Fe", "2a", 0, 0, 0], ["Ir", "2b", 0, 0, 0.5], ["Ir", "4e", 0, 0, 0.2492]], "relaxed_in": "r²SCAN", "before_relaxation": {"source": "a calculated one from the Alexandria database", "space_group": "I4/mmm", "cell": {"a": 4.523, "c": 12.853}, "sites": [["Sc", "8g", 0, 0.5, 0.1221], ["Fe", "2a", 0, 0, 0], ["Ir", "2b", 0, 0, 0.5], ["Ir", "4e", 0, 0, 0.2489]]}}, "values": {"formation_energy_eV_per_atom": -0.846, "energy_above_hull_meV_per_atom": 48, "cohesive_energy_eV_per_atom": 6.11, "band_gap_eV": 0.0, "states_at_fermi_level_per_eV_per_atom": 0.24, "unenhanced_sommerfeld_coefficient_mJ_per_K2_per_mol_of_atoms": 0.57, "density_g_per_cm3": 10.16, "volume_Å3_per_atom": 16.59, "magnetic_order": "antiferromagnetic", "kind_of_order_is_decided_in_this_method": true, "net_moment_μB_per_formula_unit": 0.0, "formation_energy_with_spin_orbit_eV_per_atom": -0.833, "band_gap_with_spin_orbit_eV": 0.0, "states_at_fermi_level_with_spin_orbit_per_eV_per_atom": 0.24, "dimensions_of_bonding": 3, "is_polar": false, "nearest_neighbours_Å": {"Sc–Ir": 2.77, "Sc–Fe": 2.79}, "neighbours": {"Sc": "6 Ir (2 at 2.77, 2 at 2.78 and 2 at 2.79 Å), 2 Fe at 2.79 Å and 6 Sc (4 at 3.17, 1 at 3.28 and 1 at 3.32 Å)", "Fe": "8 Sc at 2.79 Å and 4 Ir at 3.17 Å", "Ir1": "8 Sc at 2.79 Å and 4 Fe at 3.17 Å", "Ir2": "8 Sc (4 at 2.77 and 4 at 2.78 Å) and 4 Ir at 3.17 Å"}, "lowest_mixture_of_other_formulas": [{"formula": "ScIr", "space_group": "Pm-3m", "share_of_atoms": 0.571, "formation_energy_eV_per_atom": -1.122, "structure_is_from": "the Materials Project"}, {"formula": "Sc2Fe3Ir", "space_group": "R-3m", "share_of_atoms": 0.25, "formation_energy_eV_per_atom": -0.478, "structure_is_from": "Alexandria"}, {"formula": "Sc11Ir4", "space_group": "Fm-3m", "share_of_atoms": 0.179, "formation_energy_eV_per_atom": -0.746, "structure_is_from": "the Materials Project"}], "energy_above_that_mixture_meV_per_atom": 48}, "notes_on_the_results": {"notes": ["Its electrons could fill whole bands, but these overlap the next by at least 1.03 eV."]}, "run_times": {"relaxation_and_ground_state": ["The learned potential PET-OMat, first guess at the structure, which DFT may not use (8 atoms): 11 s on 4 vCPUs (AMD EPYC).", "Our DFT code, r²SCAN single point, 11 runs (8 atoms): from 9 s (400 k-points, light settings) to 36 s (800 k-points, spin-polarised) on 4 vCPUs (AMD EPYC), summing to 3.2 min.", "Our DFT code, r²SCAN single point, 12 runs (spin-polarised): from 12 s (16 atoms, 196 k-points, light settings) to 1.8 min (32 atoms, 144 k-points, light settings) on 16 vCPUs (AMD EPYC), summing to 7.5 min.", "Our DFT code, r²SCAN relaxation, 7 runs (spin-polarised): from 9 s (8 atoms, 256 k-points, 4 steps) to 83 s (16 atoms, 392 k-points, 5 steps) on 16 vCPUs, summing to 4.5 min.", "Our DFT code, r²SCAN single point, 2 runs (spin-polarised, light settings): 19 s (8 atoms, 288 k-points) and 33 s (16 atoms, 144 k-points) on 4 vCPUs (AMD EPYC).", "Our DFT code, r²SCAN single point (16 atoms, 144 k-points, spin-polarised, light settings): 28 s on 16 vCPUs (AMD EPYC).", "Our DFT code, r²SCAN relaxation, 2 runs (spin-polarised): 69 s (8 atoms, 243 k-points, 10 steps) and 95 s (16 atoms, 128 k-points, 4 steps) on 16 vCPUs (AMD EPYC).", "Our DFT code, r²SCAN single point with band energies (16 atoms, 320 k-points, bands at 166 k-points, spin-polarised): 51 s on 16 vCPUs (AMD EPYC).", "Our DFT code, r²SCAN single point with density of states (16 atoms, 90 k-points, 720-point k-mesh for the density of states, spin-polarised): 26 s on 16 vCPUs (AMD EPYC).", "Our DFT code, r²SCAN+SOC single point with density of states (16 atoms, 90 k-points, 720-point k-mesh for the density of states): 85 s on 16 vCPUs (AMD EPYC).", "Together these used 5.1 vCPU-hours."]}}